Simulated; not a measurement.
{"formula": "TaMn2", "space_group": "P6_3/mmc", "property": "surface energy and work function", "of": {"face": "(1 0 -1 1)", "terminations": ["2 Mn, with Mn at 0.31 Å beneath it as cut", "Ta, with TaMn at 0.69 Å beneath it as cut"]}, "method": {"name": "r²SCAN on a slab", "program": "dft", "known_error": "In our r²SCAN tests on four faces of Fe and Ni, work functions were 0.25 to 1.0 eV too low, and Fe's mean surface energy matched measurement; other magnets' are untested."}, "notes": ["The slab was started in the crystal's magnetic order, and no other was tried at the face.", "The surface stress is rough: in our test on one face of a metal, it went from 0.8 to 1.9 N/m with the mesh and the thickness.", "The moments are sizes, for each element's outermost atoms, however deep those lie. Each is within a sphere whose radius is about 0.4 of its atom's shortest bond, so a change in that bond at the face changes the value by that alone.", "The slab's two sides differ, so its energy and stress are their means, and any pair of numbers is in the order of the terminations.", "The slab is bare and stoichiometric. A learned potential (PET-OMat) chose its cut and starting positions, from which r²SCAN relaxed it, with its middle held. A reconstruction may have been missed, and no other thickness was tried.", "The values leave out spin–orbit coupling.", "The remaining notes are on the crystal's structure and ground state.", "A non-collinear magnetic order, of which none was calculated, may be lower.", "r²SCAN can give a metal moments that are too large, or that the real one lacks, and can choose the wrong order."], "caution": "The crystal's structure or ground state is in some doubt; see the notes after the results.", "values": {"mean_surface_energy_J_per_m2": 2.65, "work_function_eV": [4.44, 4.23], "mean_tensile_surface_stress_averaged_over_directions_N_per_m": 0.8, "outer_atoms_move_out_from_slab_middle_A": [{"Mn": 0.08}, {"Ta": -0.5}], "moment_within_spheres_of_topmost_atoms_μB": [{"Mn": 3.58}, {"Mn": 3.66}], "their_moment_within_spheres_in_the_crystal_μB": [{"Mn": 2.75}, {"Mn": 2.76}]}, "structure": {"cell": {"a": 4.972, "c": 7.988}, "sites": [["Ta", "4f", "1/3", "2/3", 0.0683], ["Mn", "2a", 0, 0, 0], ["Mn", "6h", 0.8284, 0.6568, 0.25]], "relaxed_in": "r²SCAN", "starting_structure": "a calculated one from the Materials Project", "slab": {"atoms": 72, "thickness_A": 11.4, "surface_cell": {"a": 9.44, "b": 9.89, "gamma": 74.3}}}, "ground_state": {"method": "r²SCAN", "program": "dft", "energy_above_hull_meV_per_atom": 0, "magnetic_order": "antiferromagnetic"}, "notes_on_the_results": {"notes": ["The cut breaks 42.3 Ta–Mn (2.85 to 2.95 Å), 15.6 Mn–Mn (2.38 to 2.57 Å) and 6.7 Ta–Ta (2.92 to 3.15 Å) bonds per nm², for the two new faces together.", "Another cut of this face gives 2.66 J/m², as the mean of its two sides.", "The remaining notes are on the crystal's structure and ground state.", "In its magnetic order, a distortion strains the crystal by up to 1.1% and shifts atoms by up to 0.06 Å, which is averaged out in the structure that is given."]}, "run_times": {"this_property": ["The learned potential PET-OMat, first guess at the structure, which DFT may not use (24 atoms): 12 s on 4 vCPUs (AMD EPYC).", "The learned potential PET-OMat, screening and relaxations of candidate slabs, 4 runs (at most 96 atoms): from 53 s (1 face) to 3.3 min (7 faces) on 16 vCPUs (Intel Xeon), summing to 6.8 min.", "r²SCAN relaxation in a fixed cell, 5 runs (spin-polarised, cell with vacuum): from 3.3 min (48 atoms, 40 k-points, 6 steps) to 12 min (72 atoms, 16 k-points, 7 steps) on 16 vCPUs (Intel Xeon), summing to 40 min.", "r²SCAN single point, 9 runs (spin-polarised): from 50 s (24 atoms, 616 k-points) to 12 min (72 atoms, 36 k-points, cell with vacuum) on 16 vCPUs (Intel Xeon), summing to 35 min.", "Together these used 22 vCPU-hours.", "These runs were for 5 cuts of its faces together."]}}